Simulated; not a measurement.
{"formula": "Zn8TeSe7", "space_group": "F-43m", "property": "point defect", "of": {"defect": "interstitial Te"}, "method": {"name": "r²SCAN supercell at one k-point, searched from several starting structures in PBEsol, corrected for its size, and set against HSE06's band edges, with the energies of the states that are stable or nearly so from a larger supercell of 128 atoms", "program": "VASP 6.6.1, with our DFT code for the band edges and the permittivity, and pydefect 0.10.1 for the correction", "known_error": "This sort of defect wasn't checked systematically, but donors' levels deeper than 0.1 eV were 0.4 eV from measured ones on average, and anion vacancies' 0.6 eV; formation energies were 0.5 eV off for Schottky and Frenkel pairs, nearly all in halides, and a like calculation of neutral oxygen vacancies was 0.8 eV off; those tests had no larger supercell."}, "notes": ["The remaining notes are on the crystal's structure and ground state.", "The gap in r²SCAN is typically 20 to 30% too narrow, by our tests.", "With spin–orbit coupling a gap in r²SCAN is usually too narrow, so it needn't be nearer the real one than the gap without."], "caution": "Some of these results are doubtful; see the notes after them.", "structure": {"cell": {"a": 11.449}, "sites": [["Zn", "16e", 0.1299, 0.1299, 0.1299], ["Zn", "16e", 0.6247, 0.6247, 0.6247], ["Te", "4a", 0, 0, 0], ["Se", "4b", 0.5, 0.5, 0.5], ["Se", "24g", 0.5005, 0.25, 0.25]], "relaxed_in": "r²SCAN", "starting_structure": "an ordered model of a disordered alloy, made by putting other elements into a structure from the Materials Project or the Crystallography Open Database and relaxing it with the learned potential PET-OMat"}, "values": {"host_band_gap_eV": 2.12, "stable_charges": [2, 1, 0], "transition_levels": [{"charges": "+2/+1", "above_valence_band_eV": 0.22, "below_conduction_band_eV": 1.91}, {"charges": "+1/0", "above_valence_band_eV": 0.58, "below_conduction_band_eV": 1.54}], "formation_energy_with_fermi_level_at_valence_band_top_eV": {"+2": 2.4, "+1": 2.61, "0": 3.2, "-1": 6.09, "-2": 8.16}, "formation_energy_with_fermi_level_in_mid_gap_eV": 3.2, "growth_for_these_energies": {"favours_the_defect": "most", "chemical_potentials_from_elements_at_0_K_eV": {"Te": 0.0}, "in_equilibrium_with": ["the phases into which the crystal would decompose, in its place", "elemental Te"]}, "opposite_growth": {"chemical_potentials_from_elements_at_0_K_eV": {"Te": -1.14}, "in_equilibrium_with": ["the phases into which the crystal would decompose, in its place", "elemental Zn", "solid ZnSe from the Materials Project"], "adds_to_formation_energy_eV": 1.14}, "unpaired_electrons": {"+2": 0, "+1": 1, "0": 0}, "capture_of_a_carrier": {"charge_before": 1, "captures": "electron", "zero_phonon_line_eV": 1.54, "relaxation_energy_eV": 0.23, "mean_phonon_energy_meV": 22, "huang_rhys_factor": 10.8, "classical_barrier_to_nonradiative_capture_eV": 1.82, "emission_peak_if_radiative_eV": 1.31, "emission_width_at_300_K_eV": 0.27}}, "ground_state": {"method": "r²SCAN", "program": "our DFT code", "energy_above_hull_meV_per_atom": 13, "magnetic_order": "none"}, "notes_on_the_results": {"notes": ["Charges from +2 to −2 were calculated, in a supercell of 64 atoms whose images lie 11.4 Å apart. There, at one mean-value k-point, away from Γ, VASP relaxed 46 defect structures with PBEsol, and then, with r²SCAN, the best at each charge that the defect held. A relaxation stops, often at its first step in the second functional, once it is predicted to gain under 4 meV more in the first or 8 meV in the second, and that gain is counted. One that runs out of steps may have up to 50 meV left. The size correction (after Kumagai and Oba) uses a static permittivity of 9.7.", "Aligned by the mean electrostatic potential, HSE06's valence-band top lies 0.31 eV below r²SCAN's, and its conduction-band bottom 0.22 eV above r²SCAN's, whose gap is 1.60 eV with the supercell's settings. These values leave out spin–orbit coupling, which narrows the ground state's gap by 0.16 eV. Unless it is said below, a deep level stays put while those edges move, so its depth changes by that edge's shift.", "With r²SCAN, VASP also relaxed the states that are stable or nearly so in a larger supercell, of 128 atoms whose images lie 16.2 Å apart, and corrected them likewise. That changed their energies by +0.02 eV at +2, +0.02 eV at +1 and +0.09 eV at 0. The results include those changes, while the structures, the relaxation that follows a capture and any other state's energy are the first cell's. Counting from the valence-band top, the first cell alone gave (+2/+1) at 0.22 eV; (+1/0) at 0.51 eV.", "No negative state was found to be stable in the gap (though the crossing (0/−2) lies only 0.36 eV inside the conduction band).", "At a charge of 0, it has 1 Zn at 2.45 Å and 2 Se at 2.67 to 2.74 Å, and one Zn atom has moved 0.9 Å away from it. At a charge of +1, with one unpaired electron and 54% of the atoms' spin on one Te, it has 1 Zn at 2.49 Å and 2 Se at 2.62 to 2.69 Å, and one Zn atom has moved 0.9 Å away from it. At a charge of +2, it has 1 Se at 2.50 Å, 1 Zn at 2.53 Å and 1 Te at 2.80 Å, and one Zn atom has moved 1.3 Å away from it.", "At a charge of −2 it or the atoms near it can rearrange, but the best such structure that was found misses being stable by 0.71 eV where it comes nearest: it has 4 Zn at 2.53 to 2.80 Å, and one Se atom has moved 1.7 Å away from it.", "These energies put the crystal 13 meV per atom above its competing phases of other formulas, which is within the functional's error, so it is taken as level with them, which narrows the chemical potentials' range or fixes them.", "At a charge of +1 the defect can capture an electron from the conduction-band bottom, which frees 1.54 eV. The atoms then move, by 2.8 amu^½ Å in mass-weighted distance, and give 0.23 eV to phonons, so the emission peaks at 1.31 eV. Of that relaxation, 0.08 eV is the correction for the cell's size, mostly for the ions' polarisation beyond it. The motion and its forces are only those within the cell. By the forces that set off that motion, the phonons' mean energy is 22 meV, and so the Huang–Rhys factor is 11. That makes the band 0.17 eV wide at half its height in the cold, and 0.27 eV at 300 K. The two states' parabolas cross 1.8 eV up, which is the classical barrier to capture without light. Any error in HSE06's gap passes into these energies. Stiff modes rule the phonons' mean energy, so the Huang–Rhys factor is a lower bound. In our tests in GaN, this method's emission peaks were 0.15 to 0.9 eV too low.", "That near the valence-band top, and at so high a charge, (+2/+1) may not lie in the gap at all, given the error of the correction for the cell's size.", "The level (+2/+1) lies inside r²SCAN's own valence band, and would leave the gap if it moved with that edge to HSE06's. Each charge's spin was chosen in PBEsol, at a k-point that splits degenerate levels, so a higher one may be the true one. Only its likeliest places were calculated, so a lower one may have been missed. Only the nearest neighbours are listed, so longer bonds may be left out."]}, "run_times": {"this_property": ["Our DFT code, r²SCAN single point (16 atoms, 3×3×3 k-mesh): 9 s on 4 vCPUs (Intel Xeon 6975P-C).", "Our DFT code, HSE06 single point with band energies (16 atoms, 3×3×3 k-mesh, bands at 1 k-point): 46 s on 16 vCPUs (AMD EPYC).", "Our DFT code, r²SCAN single point with band energies (16 atoms, 4×4×4 k-mesh, bands at 4 k-points): 11 s on 4 vCPUs (AMD EPYC).", "Our DFT code, r²SCAN DFPT Γ-point phonons, permittivity and Born charges with their ground state (16 atoms, 4×4×4 k-mesh, 4×4×4 k-mesh for the density and further k-points of its own for the field's response): 81 s on 16 vCPUs (AMD EPYC).", "pydefect, finite-size charge corrections, 38 runs: 1 to 3 s each on 4 vCPUs, summing to 77 s.", "Its runs, timed or not, include those on the perfect crystal, and any on an element, but not those behind its hull of competing phases."]}}